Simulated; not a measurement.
{"material": "Pb(111) on C-ended W₂C(110) (ζ-Fe₂N structure)", "family": "metal films on conducting carbides and nitrides", "design": {"metal": "Pb(111)", "substrate": "W2C(110):C"}, "interface": "Pb(111) on C-ended W₂C(110) (ζ-Fe₂N structure)", "metal_structure": "fcc", "model": "A clean film on a clean face, at 0 K. It is strained to a common cell with at least six of its atoms to a layer, and never to a smaller one or a multiple of that, even where the two lattices match, so it usually meets the face at many different sites. The work of adhesion is the work to part them, or twice the metal's surface energy if that is less. The contact angle follows from it by the Young–Dupré equation.", "method": "r²SCAN+rVV10 with PAW at 450 eV, in the DFT code. The learned potential PET-MAD searched for the face's reconstruction and the film's placing, and DFT relaxed the lowest that it found, with the ceramic's lower half held and the film's outer layers rigid. There is no dipole correction. Each material's crystal and surface energy, and an insulator's band edges, were calculated once beforehand, and aren't among this design's timed runs.", "check_against_measurements": {"summary": "The work of adhesion was compared with published wetting, mostly read at second hand (Samsonov 1980, Xiao 1996, Nicholas 1998, Frage 2002, and others). Nearly all is of liquid drops, whose works were divided by 0.78, the median ratio of the liquids' measured tensions to the calculated surface energies. Only six pairs on these crystals were scored, too few for a verdict. Changes between Ag, Cu, Co and Ni on TiN were 0.89 J/m² off, against 1.68 for predicting none. The one change of substrate was 2.7 J/m² off, against a single doubtful angle for Co on ZrN, so the least change is supported only for a change of metal. On TiN and TiC, Ag, Cu, Co and Sn came out 0.5 to 1.2 J/m² too high. Pairs that reacted in the laboratory or were disputed were left out, though some are allowed here, such as Co on TiC. The angle was not scored, and the height is unchecked. Those six are all on the rock salt structure. Two that were found later, Cu on Mo₂C and Ag on Ti₂SnC, were missed by 0.1 and 0.2 J/m². The second was calculated to wet fully, so its value is just twice silver's surface energy. The other structures are unchecked, as are films of Sb, Bi and compounds.", "properties": {"work of adhesion": {"bar": "missed, with an error in a change of 1.30 J/m² where at most 0.45 was allowed, on 4 independent changes where 8 were needed", "least_change_taken_as_resolved": "1.5 J/m²"}}}, "warnings": ["This face's ending names its highest atoms, or an ionic crystal's highest cation, which needn't make up its whole outer plane."], "work_of_adhesion_J_per_m2": 0.93, "work_to_part_J_per_m2": 1.48, "work_to_part_before_sides_relax_J_per_m2": 1.77, "work_to_part_by_PET_MAD_J_per_m2": 1.11, "given_back_as_sides_relax_J_per_m2": {"film": 0.12, "ceramic": 0.17}, "contact_angle_degrees": 0, "metal_surface_energy_J_per_m2": 0.47, "ceramic_surface_energy_mean_of_both_faces_J_per_m2": 3.34, "first_layer_above_highest_ceramic_atom_angstrom": 2.28, "first_layer_to_nearest_ceramic_atom": {"Pb–W": {"least_angstrom": 2.87, "mean_angstrom": 3.04, "film_atoms": 11, "film_atoms_near_the_least": 11, "near_means_within_angstrom": 0.35}, "Pb–C": {"least_angstrom": 2.46, "mean_angstrom": 2.9, "film_atoms": 11, "film_atoms_near_the_least": 5, "near_means_within_angstrom": 0.35}}, "in_the_top_angstrom_of_a_cell_of_the_bare_face": "4 C and 2 W", "area_angstrom2": 119.7, "film_principal_strains": [0.0245, -0.0007], "angle_as_laid_between_film_shortest_in_plane_bond_and_face_shortest_repeat_degrees": 22.9, "k_mesh": [3, 2, 1], "crystals": ["W₂C is indexed in Pbcn, with a = 4.710 Å, b = 6.064 Å, c = 5.195 Å, as DFT relaxed it. It started from the Materials Project's entry mp-2034, which PET-MAD relaxed first."], "structure_relaxed_by_PET_MAD": {"cell_angstrom": [[7.679, -5.195, 0.0], [7.679, 10.39, 0.0], [0.0, 0.0, 32.286]], "elements": ["W", "W", "W", "W", "W", "W", "C", "C", "C", "C", "C", "C", "C", "C", "C", "C", "C", "C", "W", "W", "W", "W", "W", "W", "W", "W", "W", "W", "W", "W", "W", "W", "W", "W", "W", "W", "W", "W", "W", "W", "W", "W", "C", "C", "C", "C", "C", "C", "C", "C", "C", "C", "C", "C", "W", "W", "W", "W", "W", "W", "W", "W", "W", "W", "W", "W", "W", "W", "W", "W", "W", "W", "W", "W", "W", "W", "W", "W", "C", "C", "C", "C", "C", "C", "C", "C", "C", "C", "C", "C", "W", "W", "W", "W", "W", "W", "W", "W", "W", "W", "W", "W", "W", "W", "W", "W", "W", "W", "Pb", "Pb", "Pb", "Pb", "Pb", "Pb", "Pb", "Pb", "Pb", "Pb", "Pb", "Pb", "Pb", "Pb", "Pb", "Pb", "Pb", "Pb", "Pb", "Pb", "Pb", "Pb", "Pb", "Pb", "Pb", "Pb", "Pb", "Pb", "Pb", "Pb", "Pb", "Pb", "Pb", "Pb", "Pb", "Pb", "Pb", "Pb", "Pb", "Pb", "Pb", "Pb", "Pb", "Pb"], "positions_angstrom": [[2.951, 3.123, 15.565], [10.637, 3.077, 15.592], [2.938, -2.098, 15.565], [6.794, 4.673, 15.549], [14.461, 4.693, 15.554], [6.786, -0.525, 15.552], [8.715, -1.276, 15.72], [8.738, 3.923, 15.705], [8.73, 9.129, 15.722], [4.89, 3.887, 15.714], [12.576, 3.85, 15.693], [4.884, -1.331, 15.728], [3.663, 1.3, 14.869], [11.36, 1.29, 14.85], [11.352, 6.486, 14.868], [7.498, 1.292, 14.881], [7.511, 6.49, 14.876], [7.514, -3.896, 14.85], [1.752, 0.456, 14.673], [9.421, 0.444, 14.671], [9.43, 5.649, 14.681], [5.586, 2.14, 14.641], [5.602, 7.332, 14.646], [5.585, -3.054, 14.672], [4.401, 4.817, 13.849], [12.065, 4.819, 13.861], [4.38, -0.377, 13.866], [8.223, -2.221, 13.859], [8.234, 2.956, 13.859], [8.232, 8.166, 13.871], [3.207, 2.203, 12.908], [10.881, 2.197, 12.91], [10.89, 7.394, 12.911], [7.045, 0.4, 12.905], [7.054, 5.588, 12.904], [7.041, -4.798, 12.905], [9.698, -0.404, 12.027], [9.7, 4.793, 12.026], [2.017, -0.398, 12.035], [5.862, 3.002, 12.019], [13.54, 2.996, 12.035], [5.86, -2.19, 12.02], [3.953, 3.92, 11.966], [11.631, 3.916, 11.974], [3.95, -1.274, 11.975], [7.792, -1.321, 11.972], [7.797, 3.869, 11.974], [7.794, 9.068, 11.979], [6.626, 1.296, 11.038], [6.627, 6.492, 11.04], [6.625, -3.897, 11.04], [2.786, 1.302, 11.04], [10.467, 1.301, 11.04], [10.466, 6.498, 11.041], [4.701, 0.438, 11.037], [4.703, 5.634, 11.032], [12.38, 5.632, 11.036], [8.541, -3.035, 11.028], [8.542, 2.158, 11.029], [8.541, 7.357, 11.034], [7.377, 4.774, 10.085], [7.377, 9.969, 10.085], [7.377, -0.422, 10.085], [3.537, 3.019, 10.085], [11.216, 3.019, 10.085], [3.537, -2.176, 10.085], [6.082, 2.163, 9.182], [6.082, 7.358, 9.182], [6.082, -3.032, 9.182], [2.242, 0.434, 9.183], [9.921, 0.434, 9.183], [9.921, 5.629, 9.183], [4.942, 4.869, 8.243], [12.62, 4.869, 8.243], [4.942, -0.327, 8.243], [8.781, -2.272, 8.242], [8.781, 2.923, 8.242], [8.781, 8.118, 8.242], [6.859, 3.91, 8.284], [6.859, 9.105, 8.284], [6.859, -1.285, 8.284], [3.019, 3.883, 8.284], [10.698, 3.883, 8.284], [3.019, -1.313, 8.284], [3.2, 1.137, 5.502], [10.879, 1.137, 5.502], [10.879, 6.332, 5.502], [7.039, 1.46, 5.5], [7.039, 6.655, 5.5], [7.039, -3.735, 5.5], [7.689, 0.428, 7.279], [7.689, 5.623, 7.279], [7.689, -4.768, 7.279], [3.85, 2.17, 7.279], [11.529, 2.17, 7.279], [11.529, 7.365, 7.279], [10.107, -0.471, 6.526], [10.107, 4.724, 6.526], [2.428, -0.471, 6.526], [6.268, 3.07, 6.526], [6.268, 8.265, 6.526], [6.268, -2.126, 6.526], [9.094, -3.071, 5.757], [9.094, 2.124, 5.757], [9.094, 7.319, 5.757], [5.256, 0.473, 5.756], [5.256, 5.668, 5.756], [12.934, 5.668, 5.756], [12.271, 3.736, 18.147], [15.775, 3.852, 18.188], [17.179, 7.127, 18.03], [10.752, 0.478, 17.628], [17.784, 1.154, 17.897], [19.357, 4.357, 18.141], [20.596, 7.638, 17.814], [14.115, 0.819, 18.149], [13.877, 6.822, 17.773], [22.839, 4.976, 18.387], [16.283, -2.07, 18.064], [10.501, 1.997, 21.058], [13.99, 2.502, 21.115], [15.288, 5.843, 21.034], [16.918, 9.094, 20.913], [16.1, -0.294, 20.965], [17.536, 2.994, 21.046], [18.808, 6.293, 21.026], [12.656, -0.766, 20.785], [19.521, 0.235, 21.067], [21.03, 3.441, 20.96], [22.298, 6.796, 21.119], [8.898, 0.739, 23.926], [12.388, 1.211, 23.926], [13.785, 4.517, 23.926], [15.181, 7.823, 23.926], [14.483, -1.623, 23.926], [15.879, 1.683, 23.926], [17.275, 4.989, 23.926], [18.671, 8.295, 23.926], [17.973, -1.15, 23.926], [19.369, 2.156, 23.926], [20.765, 5.462, 23.926], [12.156, 3.258, 26.786], [15.646, 3.73, 26.786], [17.042, 7.036, 26.786], [10.76, -0.048, 26.786], [17.74, 0.896, 26.786], [19.136, 4.202, 26.786], [20.533, 7.508, 26.786], [14.25, 0.424, 26.786], [13.552, 6.564, 26.786], [22.627, 4.674, 26.786], [16.344, -2.41, 26.786]]}, "structure_relaxed_by_DFT": {"cell_angstrom": [[7.679, -5.195, 0.0], [7.679, 10.39, 0.0], [0.0, 0.0, 32.286]], "elements": ["W", "W", "W", "W", "W", "W", "C", "C", "C", "C", "C", "C", "C", "C", "C", "C", "C", "C", "W", "W", "W", "W", "W", "W", "W", "W", "W", "W", "W", "W", "W", "W", "W", "W", "W", "W", "W", "W", "W", "W", "W", "W", "C", "C", "C", "C", "C", "C", "C", "C", "C", "C", "C", "C", "W", "W", "W", "W", "W", "W", "W", "W", "W", "W", "W", "W", "W", "W", "W", "W", "W", "W", "W", "W", "W", "W", "W", "W", "C", "C", "C", "C", "C", "C", "C", "C", "C", "C", "C", "C", "W", "W", "W", "W", "W", "W", "W", "W", "W", "W", "W", "W", "W", "W", "W", "W", "W", "W", "Pb", "Pb", "Pb", "Pb", "Pb", "Pb", "Pb", "Pb", "Pb", "Pb", "Pb", "Pb", "Pb", "Pb", "Pb", "Pb", "Pb", "Pb", "Pb", "Pb", "Pb", "Pb", "Pb", "Pb", "Pb", "Pb", "Pb", "Pb", "Pb", "Pb", "Pb", "Pb", "Pb", "Pb", "Pb", "Pb", "Pb", "Pb", "Pb", "Pb", "Pb", "Pb", "Pb", "Pb"], "positions_angstrom": [[2.987, 3.129, 15.591], [10.676, 3.085, 15.589], [2.986, -2.099, 15.576], [6.835, 4.668, 15.552], [14.509, 4.695, 15.551], [6.834, -0.533, 15.553], [8.756, -1.276, 15.71], [8.778, 3.931, 15.681], [8.782, 9.142, 15.688], [4.941, 3.889, 15.702], [12.626, 3.84, 15.675], [4.932, -1.338, 15.705], [3.666, 1.311, 14.856], [11.36, 1.302, 14.84], [11.35, 6.492, 14.85], [7.499, 1.285, 14.873], [7.5, 6.483, 14.864], [7.522, -3.901, 14.831], [1.75, 0.446, 14.61], [9.425, 0.427, 14.63], [9.421, 5.627, 14.617], [5.569, 2.163, 14.592], [5.587, 7.355, 14.589], [5.579, -3.042, 14.619], [4.419, 4.819, 13.824], [12.084, 4.816, 13.836], [4.408, -0.377, 13.835], [8.248, -2.214, 13.836], [8.253, 2.952, 13.83], [8.252, 8.157, 13.841], [3.228, 2.195, 12.893], [10.907, 2.187, 12.893], [10.911, 7.386, 12.896], [7.075, 0.414, 12.897], [7.081, 5.596, 12.892], [7.068, -4.793, 12.889], [9.7, -0.411, 12.01], [9.702, 4.783, 12.002], [2.023, -0.407, 12.014], [5.862, 3.008, 12.0], [13.54, 3.006, 12.006], [5.863, -2.186, 12.003], [3.95, 3.92, 11.951], [11.628, 3.918, 11.957], [3.95, -1.277, 11.956], [7.79, -1.324, 11.955], [7.794, 3.866, 11.954], [7.794, 9.062, 11.957], [6.628, 1.293, 11.032], [6.629, 6.49, 11.033], [6.628, -3.901, 11.03], [2.79, 1.302, 11.034], [10.468, 1.302, 11.033], [10.468, 6.498, 11.033], [4.701, 0.435, 11.019], [4.701, 5.633, 11.017], [12.379, 5.632, 11.02], [8.54, -3.036, 11.017], [8.541, 2.156, 11.014], [8.54, 7.354, 11.018], [7.377, 4.774, 10.085], [7.377, 9.969, 10.085], [7.377, -0.422, 10.085], [3.537, 3.019, 10.085], [11.216, 3.019, 10.085], [3.537, -2.176, 10.085], [6.082, 2.163, 9.182], [6.082, 7.358, 9.182], [6.082, -3.032, 9.182], [2.242, 0.434, 9.183], [9.921, 0.434, 9.183], [9.921, 5.629, 9.183], [4.942, 4.869, 8.243], [12.62, 4.869, 8.243], [4.942, -0.327, 8.243], [8.781, -2.272, 8.242], [8.781, 2.923, 8.242], [8.781, 8.118, 8.242], [6.859, 3.91, 8.284], [6.859, 9.105, 8.284], [6.859, -1.285, 8.284], [3.019, 3.883, 8.284], [10.698, 3.883, 8.284], [3.019, -1.313, 8.284], [3.2, 1.137, 5.502], [10.879, 1.137, 5.502], [10.879, 6.332, 5.502], [7.039, 1.46, 5.5], [7.039, 6.655, 5.5], [7.039, -3.735, 5.5], [7.689, 0.428, 7.279], [7.689, 5.623, 7.279], [7.689, -4.768, 7.279], [3.85, 2.17, 7.279], [11.529, 2.17, 7.279], [11.529, 7.365, 7.279], [10.107, -0.471, 6.526], [10.107, 4.724, 6.526], [2.428, -0.471, 6.526], [6.268, 3.07, 6.526], [6.268, 8.265, 6.526], [6.268, -2.126, 6.526], [9.094, -3.071, 5.757], [9.094, 2.124, 5.757], [9.094, 7.319, 5.757], [5.256, 0.473, 5.756], [5.256, 5.668, 5.756], [12.934, 5.668, 5.756], [12.21, 3.615, 18.103], [15.77, 3.781, 18.1], [17.089, 7.132, 17.999], [10.763, 0.33, 17.723], [17.849, 1.147, 17.872], [19.297, 4.445, 18.064], [20.504, 7.682, 17.843], [14.232, 0.82, 18.133], [13.758, 6.729, 17.758], [22.763, 4.95, 18.349], [16.235, -2.174, 17.953], [10.522, 2.022, 20.938], [13.991, 2.484, 21.044], [15.342, 5.817, 20.936], [16.933, 9.152, 20.853], [16.107, -0.285, 20.841], [17.624, 2.99, 20.935], [18.816, 6.38, 20.925], [12.64, -0.748, 20.662], [19.573, 0.228, 20.922], [21.033, 3.437, 20.831], [22.297, 6.801, 21.012], [8.917, 0.777, 23.728], [12.407, 1.249, 23.728], [13.804, 4.555, 23.728], [15.2, 7.861, 23.728], [14.502, -1.584, 23.728], [15.898, 1.722, 23.728], [17.294, 5.028, 23.728], [18.69, 8.334, 23.728], [17.992, -1.112, 23.728], [19.388, 2.194, 23.728], [20.784, 5.5, 23.728], [12.175, 3.296, 26.589], [15.665, 3.768, 26.589], [17.061, 7.074, 26.589], [10.778, -0.01, 26.589], [17.759, 0.934, 26.589], [19.155, 4.24, 26.589], [20.552, 7.546, 26.589], [14.269, 0.462, 26.589], [13.571, 6.602, 26.589], [22.646, 4.713, 26.589], [16.363, -2.372, 26.589]]}, "work_of_adhesion_is_capped": "The calculated work to part is larger than the metal's own work of cohesion, so the work of adhesion is the latter. The work to part is the interface's, and a margin of under about 0.1 J/m² doesn't settle which would break first.", "run_times": ["search of a film's placings with PET-MAD (152 atoms): 101 s on 16 vCPUs (AMD EPYC).", "r²SCAN+rVV10 relaxation of a slab, 5 runs (44 to 152 atoms): 32 to 438 s each on 16 vCPUs (AMD EPYC)."]}